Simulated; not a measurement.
{"formula": "RbU(SO4)2", "space_group": "P6_3/mmc", "property": "a calculation that gave no result", "of": {"calculation": "a slab", "settings": {"faces": 3, "most_electrons": 3000, "hybrid_electrons": 1650, "states": true, "thickness": 12, "hybrid": true}, "face": "(1 0 -1 3)", "cut": "1 of 2"}, "method": {"name": "a slab, for the crystal as relaxed in r²SCAN+U (U = 1 eV on uranium)", "program": "dft"}, "notes": ["The remaining notes are on the crystal's structure and ground state.", "A real form can lie above another if it is made at high pressure or temperature. DFT can also misrank two forms, as r²SCAN puts rutile above anatase, and hcp Co above bcc.", "The ground state's moments on uranium are the spins alone, without the orbital moments that spin–orbit coupling brings. The real moments on uranium, and their order, may be quite different, or they may vanish.", "In our tests on UO₂, CeO₂ and CeF₃, the gap in r²SCAN+U was about 1 to 3 eV too narrow (against the measured gaps in Chen and Kaltsoyannis, J. Phys. Chem. C 126, 11426, 2022; Lukens et al., Chemical Science, 2023; and Itoh et al., Journal of Luminescence, 2009).", "With spin–orbit coupling a gap in r²SCAN+U is usually too narrow, so it needn't be nearer the real one than the gap without.", "r²SCAN+U can choose the wrong magnetic order, or give one to a crystal that really has none."], "caution": "The crystal's structure or ground state is in some doubt; see the notes after the results.", "structure": {"cell": {"a": 5.325, "c": 14.1}, "sites": [["Rb", "2c", "1/3", "2/3", 0.25], ["U", "2a", 0, 0, 0], ["S", "4f", "1/3", "2/3", 0.5967], ["O", "4f", "1/3", "2/3", 0.009], ["O", "12k", 0.1819, 0.3638, 0.6312]], "relaxed_in": "r²SCAN+U (U = 1 eV on uranium)", "starting_structure": "a measured one from the Crystallography Open Database"}, "ground_state": {"method": "r²SCAN+U", "program": "dft", "energy_above_hull_meV_per_atom": 27, "magnetic_order": "ferromagnetic", "kind_of_order_is_decided_in_this_method": false}, "notes_on_the_results": {"notes": ["The slab of (1 0 -1 3) gave no values. A run needed more time or memory than it was given.", "The remaining notes are on the crystal's structure and ground state.", "Another structure of this formula, in space group P6_3/mmc too, with much the same sites, lies 6 meV per atom below the crystal.", "The magnetic order is undecided, since the lowest states are too close to rank with confidence.", "The gap depends on the order: in r²SCAN+U and on the same k-points, another state, with opposed spins and no net moment, has a gap that is 0.07 eV wider."]}, "run_times": {"this_calculation": ["The learned potential PET-OMat, first guess at the structure, which DFT may not use (24 atoms): 10 s on 4 vCPUs (Intel Xeon).", "The learned potential PET-OMat, screening and relaxations of candidate slabs, 5 runs: from 10 s (at most 96 atoms) to 13 min (at most 96 atoms, 8 faces) on 16 vCPUs, summing to 33 min.", "r²SCAN+U relaxation in a fixed cell, with its SCF unconverged, 6 runs (4 k-points, spin-polarised, cell with vacuum): from 25 min (120 atoms) to 54 min (144 atoms) on 32 vCPUs (Intel Xeon), summing to 4.2 h.", "r²SCAN+U relaxation in a fixed cell, out of memory, 3 runs (4 k-points, spin-polarised, cell with vacuum): from 10 s (120 atoms) to 18 s (144 atoms) on 32 vCPUs (Intel Xeon), summing to 45 s.", "r²SCAN+U single point, with its SCF unconverged, 4 runs (144 atoms, 8 k-points, spin-polarised, cell with vacuum): 64 to 95 min each on 32 vCPUs, summing to 5.5 h.", "r²SCAN+U single point, out of memory, 2 runs (144 atoms, 8 k-points, spin-polarised, cell with vacuum): 19 to 21 s each on 32 vCPUs (Intel Xeon).", "r²SCAN+U single point with band energies (24 atoms, 32 k-points, bands at 1 k-point, spin-polarised): 56 s on 4 vCPUs (Intel Xeon).", "HSE06 single point with band energies, 2 runs (24 atoms, 32 k-points, bands at 2 k-points, spin-polarised): 2.4 to 5.0 min each on 16 vCPUs (Intel Xeon).", "PBEsol+U single point, 6 runs (24 atoms, 9 k-points, spin-polarised): 8 to 87 s each on 4 vCPUs (AMD EPYC), summing to 4.0 min.", "PBEsol+U search for the lowest filling of the orbitals (24 atoms, 9 k-points, spin-polarised, light settings): 2.5 min on 4 vCPUs (AMD EPYC).", "Together these used 323 vCPU-hours."]}}